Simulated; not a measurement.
{"formula": "YCuTeS", "space_group": "P2_1/c", "property": "point defect", "of": {"defect": "Mg on Y's site"}, "method": {"name": "r²SCAN supercell at one k-point, searched from several starting structures in PBEsol, corrected for its size, and set against HSE06's band edges", "program": "VASP 6.6.1, with our DFT code for the band edges and the permittivity, and pydefect 0.10.1 for the correction", "known_error": "Twenty-four acceptors' levels were 0.26 eV from measured ones on average, and mostly too deep; formation energies were 0.5 eV off for Schottky and Frenkel pairs, nearly all in halides, and a like calculation of neutral oxygen vacancies was 0.8 eV off."}, "notes": ["Charges from +1 to −1 were calculated, in a supercell of 48 atoms whose images lie 9.7 Å apart. There, at one mean-value k-point, away from Γ, VASP relaxed eight defect structures with PBEsol, and then, with r²SCAN, the best at each charge that the defect held. A relaxation stops, often at its first step in the second functional, once it is predicted to gain under 4 meV more in the first or 8 meV in the second, and that gain is counted. One that runs out of steps may have up to 50 meV left. The size correction (after Kumagai and Oba) uses a static permittivity of 20 to 37 by axis.", "Only the nearest neighbours are listed, so longer bonds may be left out.", "The remaining notes are on the crystal's structure and ground state.", "r²SCAN puts Cu's and Ag's filled d levels too high, so such a compound's gap is typically 0.6 to 1.1 eV too narrow, and can close.", "With spin–orbit coupling a gap in r²SCAN is usually too narrow, so it needn't be nearer the real one than the gap without."], "caution": "Some of these results are doubtful; see the notes after them.", "structure": {"cell": {"a": 6.309, "b": 7.42, "c": 7.441, "beta": 92.73}, "sites": [["Y", "4e", 0.1377, 0.0227, 0.2699], ["Cu", "4e", 0.4229, 0.6543, 0.4637], ["Te", "4e", 0.3791, 0.1115, 0.7242], ["S", "4e", 0.0774, 0.7322, 0.4993]], "relaxed_in": "r²SCAN", "starting_structure": "a guess, made by putting other elements into another crystal's structure, and relaxing or resizing it with learned potentials"}, "values": {"host_band_gap_eV": 1.13, "stable_charges": [0, -1], "transition_levels": [{"charges": "0/-1", "above_valence_band_eV": 0.01, "below_conduction_band_eV": 1.12, "kind": "shallow acceptor"}], "formation_energy_with_fermi_level_at_valence_band_top_eV": {"0": 1.41, "-1": 1.42}, "formation_energy_with_fermi_level_in_mid_gap_eV": 0.85, "growth_for_these_energies": {"favours_the_defect": "most", "chemical_potentials_from_elements_at_0_K_eV": {"Mg": -1.95, "Y": -3.91}, "in_equilibrium_with": ["the phases into which the crystal would decompose, in its place", "elemental Cu", "solid Cu₇Te₄ from OQMD", "solid Y₂TeS₂ from the Materials Project", "solid MgS from the Materials Project"]}}, "ground_state": {"method": "r²SCAN", "program": "our DFT code", "energy_above_hull_meV_per_atom": 35, "magnetic_order": "none"}, "notes_on_the_results": {"notes": ["Aligned by the mean electrostatic potential, HSE06's valence-band top lies 0.40 eV below r²SCAN's, and its conduction-band bottom 0.03 eV above r²SCAN's, whose gap is 0.71 eV with the supercell's settings. These values leave out spin–orbit coupling, which narrows the ground state's gap by 0.10 eV. Unless it is said below, a deep level stays put while those edges move, so its depth changes by that edge's shift.", "The level (0/−1) is shallow: no deeper state of its hole was found by a search that began in PBEsol, and a hydrogen-like model with a calculated band mass of 0.52 free-electron masses binds it by roughly 0.01 eV.", "At a charge of −1, it has 4 S at 2.56 to 2.84 Å, 2 Te at 3.12 to 3.15 Å and 1 Cu at 3.33 Å, where Y had 4 S at 2.78 to 2.88 Å, 4 Te at 3.14 to 3.70 Å and 1 Cu at 3.25 Å (of which 2 Te are now 3.69 to 4.05 Å away), and lies 0.4 Å off the site.", "These energies put the crystal 35 meV per atom above its competing phases of other formulas, so it is taken as level with them, which narrows the chemical potentials' range or fixes them."]}, "run_times": {"this_property": ["Our DFT code, r²SCAN single point (16 atoms, 36 k-points): 15 s on 4 vCPUs (Intel Xeon).", "Our DFT code, HSE06 single point with band energies (16 atoms, 54 k-points, bands at 1 k-point): 4.4 min on 16 vCPUs (AMD EPYC).", "Our DFT code, HSE06 single point (16 atoms, 54 k-points): 3.6 min on 16 vCPUs (AMD EPYC).", "Our DFT code, r²SCAN single point with band energies (16 atoms, 54 k-points, bands at 4 k-points): 19 s on 4 vCPUs (Intel Xeon).", "Our DFT code, r²SCAN DFPT Γ-point phonons, permittivity and Born charges with their ground state (16 atoms, 108 k-points, 441-point k-mesh for the density and further k-points of its own for the field's response): 6.4 min on 16 vCPUs (AMD EPYC).", "pydefect, finite-size charge corrections, 7 runs: 2 to 3 s each on 4 vCPUs, summing to 15 s.", "Its runs, timed or not, include those on the perfect crystal, and any on an element, but not those behind its hull of competing phases."]}}